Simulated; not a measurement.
{"formula": "Ca2Cu2HfS5", "space_group": "C2/m", "property": "relaxed structure and formation energy", "method": {"name": "r²SCAN", "program": "dft", "known_error": "On compounds other than oxides and halides in our tests, it missed measured formation enthalpies by 0.06 eV per atom and volumes by 1.6% on average. Its competing phases and elements may have used any of our builds. Put on one zero, their energies agreed within 0.13 meV per atom in nine of ten, but about one magnetic run in fifty ended in another state."}, "notes": ["A learned potential took the relaxation's first steps, and DFT finished it. No distortion of lower symmetry was looked for, except any that an order of spins or orbitals brings, so the crystal may be unstable against one.", "The values with spin–orbit coupling rest on a further run, with no atom moved. All the others leave it out.", "The hull is built from a list of measured and predicted phases of these elements, in the same method. Most of those were relaxed by a learned potential and then loosely by DFT, which in a few left the potential's cell as it was.", "In our tests the cohesive energies of 22 transition metals missed by 0.4 eV per atom on average, and a compound carries its elements' errors in proportion.", "A label such as S1 counts that element's sites, in the structure's order.", "Our list of phases has no other structure of this formula, so none was compared.", "r²SCAN puts Cu's and Ag's filled d levels too high, so such a compound's gap is typically 0.6 to 1.1 eV too narrow, and can close."], "caution": "Some of these results are doubtful; see the notes after them.", "structure": {"cell": {"a": 12.538, "b": 3.761, "c": 9.156, "beta": 116.61}, "sites": [["Ca", "4i", 0.1669, 0, 0.7069], ["Cu", "4i", 0.4364, 0, 0.7011], ["Hf", "2a", 0, 0, 0], ["S", "2d", 0, 0.5, 0.5], ["S", "4i", 0.1654, 0, 0.2931], ["S", "4i", 0.3837, 0, 0.0624]], "relaxed_in": "r²SCAN", "before_relaxation": {"source": "a calculated one, made by putting other elements into a structure from the Materials Project or the Crystallography Open Database and relaxing it with the learned potential PET-OMat", "space_group": "C2/m", "cell": {"a": 12.596, "b": 3.763, "c": 9.176, "beta": 116.54}, "sites": [["Ca", "4i", 0.1661, 0, 0.7084], ["Cu", "4i", 0.4372, 0, 0.7044], ["Hf", "2a", 0, 0, 0], ["S", "2d", 0, 0.5, 0.5], ["S", "4i", 0.1659, 0, 0.2921], ["S", "4i", 0.3829, 0, 0.062]]}}, "values": {"formation_energy_eV_per_atom": -1.584, "energy_above_hull_meV_per_atom": 18, "cohesive_energy_eV_per_atom": 4.89, "band_gap_eV": 0.38, "gap_is_direct": false, "least_direct_gap_eV": 0.61, "density_g_per_cm3": 4.7, "volume_Å3_per_atom": 19.3, "magnetic_order": "none", "formation_energy_with_spin_orbit_eV_per_atom": -1.582, "band_gap_with_spin_orbit_eV": 0.38, "least_direct_gap_with_spin_orbit_eV": 0.6, "dimensions_of_bonding": 3, "is_polar": false, "nearest_neighbours_Å": {"Cu–S": 2.29, "Hf–S": 2.55, "Ca–S": 2.82}, "neighbours": {"Ca": "7 S (4 at 2.82, 2 at 3.10 and 1 at 3.17 Å) [1 more S at 3.78 Å]", "Cu": "4 S (2 at 2.29, 1 at 2.31 and 1 at 2.32 Å) and 2 Hf at 3.12 Å [CuS₄ tetrahedron, angles 102 to 114°]", "Hf": "6 S (2 at 2.55 and 4 at 2.60 Å) and 4 Cu at 3.12 Å [HfS₆ octahedron]", "S1": "2 Cu at 2.31 Å (180° apart) and 4 Ca at 2.82 Å", "S2": "2 Cu at 2.29 Å (111° apart), 1 Hf at 2.55 Å and 2 Ca at 2.82 Å", "S3": "1 Cu at 2.32 Å, 2 Hf at 2.60 Å and 3 Ca (2 at 3.10 and 1 at 3.17 Å)"}, "shortest_distances_of_other_pairs_Å": {"Ca–Cu": 3.4, "Ca–Ca": 3.76, "Cu–Cu": 3.76, "Hf–Hf": 3.76}, "lowest_mixture_of_other_formulas": [{"formula": "Ca6HfS8", "space_group": "Fm-3m", "share_of_atoms": 0.5, "formation_energy_eV_per_atom": -2.338, "structure_is_by_analogy": true}, {"formula": "Cu2HfS3", "space_group": "P2_1/m", "share_of_atoms": 0.4, "formation_energy_eV_per_atom": -1.026, "structure_is_by_analogy": true}, {"formula": "Cu3S2", "space_group": "P-42_1m", "share_of_atoms": 0.083, "formation_energy_eV_per_atom": -0.267, "structure_is_by_analogy": true}, {"formula": "Cu", "share_of_atoms": 0.017}], "energy_above_that_mixture_meV_per_atom": 18}, "notes_on_the_results": {"notes": ["With a gap as narrow as this crystal's, r²SCAN can put the wrong valley lowest, as it does in Ge.", "Through its 7 S, Ca shares faces with 2 Ca, edges with 3 Ca, 3 Cu and 3 Hf, and corners with 2 Ca, 5 Cu and 2 Hf. Through its 4 S, Cu shares edges with 3 Ca and 2 Hf, and corners with 5 Ca and 3 Cu (Cu–S–Cu 111 to 180°). Through its 6 S, Hf shares edges with 6 Ca, 4 Cu and 2 Hf, and corners with 4 Ca.", "The formation energy is relative to fcc Ca, fcc Cu, hcp Hf and orthorhombic S₈.", "No moments survive from a start with parallel spins.", "The band gap is indirect, from Γ to the zone-boundary point k = (1, 0, 0). The least direct gap lies at the zone-boundary point k = (1, 0, 0). Here k is in the reciprocal axes of the conventional cell."]}, "run_times": {"relaxation_and_ground_state": ["The learned potential PET-MAD, first guess at the structure, which DFT may not use (10 atoms): 10 s on 4 vCPUs (Intel Xeon).", "r²SCAN single point, 4 runs (10 atoms): from 9 s (81 k-points) to 28 s (54 k-points, spin-polarised) on 4 vCPUs, summing to 63 s.", "r²SCAN relaxation (10 atoms, 108 k-points, 6 steps): 15 s on 4 vCPUs (Intel Xeon 6975P-C).", "r²SCAN single point with band energies, 2 runs (10 atoms, 120 k-points): 9 s (bands at 32 k-points) and 28 s (bands at 232 k-points) on 4 vCPUs.", "r²SCAN+SOC single point with band energies (10 atoms, 81 k-points, bands at 12 k-points): 35 s on 4 vCPUs (Intel Xeon 6975P-C).", "Together these used 11 vCPU-minutes."]}}